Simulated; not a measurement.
{"formula": "Pd4Pt5Ge4", "space_group": "I4/m", "property": "electric field gradients and quadrupole couplings", "method": {"name": "r²SCAN", "program": "our DFT code", "known_error": "These runs use's own PAW data, which differ from the ground state's."}, "notes": ["The gradients are for atoms at rest. Vzz is the tensor's principal value of largest size. A coupling is the size of eQVzz/h, for the isotope's tabulated quadrupole moment Q (Stone, IAEA, INDC(NDS)-0833, 2021). A site's number counts its element's sites in the structure's order.", "Spin–orbit coupling is left out, which can move the gradients at and beside Pt. In our tests it moved some heavy elements' by next to nothing, and Bi's in Bi₂Se₃ by over half."], "caution": "Some of these results are doubtful; see the notes after them.", "structure": {"cell": {"a": 9.804, "c": 4.093}, "sites": [["Pd", "8h", 0.1025, 0.3902, 0], ["Pt", "2a", 0, 0, 0], ["Pt", "8h", 0.3175, 0.61, 0], ["Ge", "8h", 0.1025, 0.7562, 0]], "relaxed_in": "r²SCAN", "starting_structure": "a calculated one from the Alexandria database"}, "values": {"sites": {"Pd": {"Vzz_1e21_V_per_m2": -5.18, "asymmetry": 0.62, "isotope": "105Pd", "quadrupole_coupling_size_MHz": 82.6, "highest_NQR_line_MHz": 23.3}, "Pt1": {"Vzz_1e21_V_per_m2": -9.97, "asymmetry": 0.0, "Vzz_axis": "along c"}, "Pt2": {"Vzz_1e21_V_per_m2": 6.89, "asymmetry": 0.97}, "Ge": {"Vzz_1e21_V_per_m2": 4.31, "asymmetry": 0.54, "isotope": "73Ge", "quadrupole_coupling_size_MHz": 20.4, "highest_NQR_line_MHz": 3.32}}}, "ground_state": {"method": "r²SCAN", "program": "our DFT code", "energy_above_hull_meV_per_atom": 94, "magnetic_order": "none"}, "notes_on_the_results": {"notes": ["By Löwdin's projections in our DFT code, Pt1's d orbitals hold 9.05 electrons, and dxy + dx²−y² − (dxz + dyz)/2 − dz² is −0.14, with z along the axis of Vzz; Pt2's d orbitals hold 9.06 electrons, and dxy + dx²−y² − (dxz + dyz)/2 − dz² is +0.05, with z along the axis of Vzz. These counts move charge from anions to cations, so they compare only between sites with like neighbours, and to about 0.03 electron. A positive imbalance makes Vzz more positive, but uneven p orbitals, which aren't counted, often outweigh it.", "The gradient at Pd, Pt1 and Pt2 is what is left of large parts that cancel. In our repeats of gradients over 0.3 × 10²¹ V/m² that passed our other checks, our DFT code's and VASP's sizes differed by over a quarter at 3 of 36 sites of Pd.", "At Pd and Ge, a coarser mesh of k-points may change the gradient by up to a quarter, or by 0.04 × 10²¹ V/m² where it is small.", "We haven't compared a gradient at Pt1 and Pt2 with measurement, so the known error doesn't cover it.", "Where the asymmetry is near 1, Vzz's sign and axis say little."]}, "run_times": {"this_property": ["Our DFT code, r²SCAN single point with electric field gradients (13 atoms, 1,029 k-points): 78 s on 4 vCPUs (Intel Xeon).", "Our DFT code, r²SCAN single point with electric field gradients on a coarser k-mesh as a check (13 atoms, 648 k-points): 86 s on 4 vCPUs (Intel Xeon).", "Our DFT code, r²SCAN single point (13 atoms, 648 k-points): 10 s on 16 vCPUs (AMD EPYC).", "Together these used 14 vCPU-minutes."]}}